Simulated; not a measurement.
{"formula": "Sc2IrZn", "space_group": "Fm-3m", "property": "optical response and colour of a metal", "method": {"name": "r²SCAN", "program": "dft", "known_error": "In our tests on 21 metals, its reflectance near 633 nm missed the measured one by 4 percentage points in the median, but by 19 to 28 in copper, TiN and AuAl₂, and in an earlier test by 38 in VN."}, "notes": ["The spectrum is that of independent particles, without local fields or spin–orbit coupling. The free electrons' damping isn't calculated, but taken as 0.1 eV. The transitions between bands are smeared by 0.1 eV, and their lifetimes, which would smooth peaks and dips, are left out.", "A reflectance is a flat surface's at normal incidence, and the colour is that of its mirror reflection in daylight. They and ε are means over polarisations. The film is free-standing and has that mean ε, and the sunlight is AM1.5G. The sphere is far smaller than the wavelength, and a value for a range is a mean over photon energy. The dip is the lowest clear local minimum from 390 to 750 nm, and its place is only rough.", "The lowest plasmon is taken as the first energy at which ε₁ rises through zero with an ε₂ under 2, or under 5 if that zero is sharp. The strongest peak of energy loss can lie far higher. Over 8 eV ε₁ often grazes zero, so the plasmon can be many eV wide, and another zero could have counted. Its energy hasn't been tested against measurement."], "values": {"unscreened_plasma_energy_of_free_electrons_eV": 4.85, "lowest_plasmon_eV": 13.8, "interband_onset_eV": null, "reflectance_percent": {"450 nm": 37, "550 nm": 32, "633 nm": 40, "650 nm": 41}, "permittivity_at_633_nm": {"ε1": 0.24, "ε2": 8.9}, "dip_in_reflectance": {"wavelength_nm": 530, "reflectance_percent": 32}, "interband_ε2": {"0.5 eV": 43, "0.75 eV": 43, "1 eV": 27, "1.25 eV": 18, "1.5 eV": 12, "2 eV": 8.4, "3 eV": 11, "5 eV": 11}, "colour_CIELAB": {"L*": 65, "a*": 7, "b*": -3, "C*": 8}, "sunlight_absorbed_by_an_opaque_piece_percent": 47, "daylight_through_a_10_nm_film_percent": 46, "absorption_of_a_small_sphere_in_water_um2_per_um3": {"400 to 700 nm": 17, "700 to 1350 nm": 8.9}, "mean_interband_ε2_from_800_to_2500_nm": 28}, "structure": {"cell": {"a": 6.52}, "sites": [["Sc", "8c", 0.25, 0.25, 0.25], ["Ir", "4a", 0, 0, 0], ["Zn", "4b", 0.5, 0.5, 0.5]], "relaxed_in": "r²SCAN", "starting_structure": "a calculated one from the Materials Project"}, "ground_state": {"method": "r²SCAN", "program": "dft", "energy_above_hull_meV_per_atom": 6, "magnetic_order": "none"}, "notes_on_the_results": {"notes": ["The mean ε₁ first rises through zero at 1.93 eV, but with an ε₂ of 9.0 that is too damped to count as a plasmon. The lowest zero that is sharp, or has little loss, is the plasmon at 13.80 eV.", "Up to 8 eV, the mean ε₂ of the transitions between bands has local peaks of 44 at 0.6 eV and 17 at 4.0 eV. It is already over 1 at 0.3 eV, the lowest energy that is looked at, so no onset is given. A clear window, in which it stays under 1 just above the plasmon, is looked for only where the plasmon lies under 5 eV.", "Between 0.5 and 5 eV, a small sphere of it in water absorbs with its most prominent peak at 1.75 eV, where its cross-section for each volume is 20 μm² per μm³ and ε is −2.3 + 9.1i. By 5 eV that cross-section has risen further, to 45. The sphere's plasmon needs ε₁ near −3.5 and a small ε₂."]}, "run_times": {"this_property": ["r²SCAN single point with independent-particle optics (4 atoms, 1,024 k-points, 64 bands, k·p interpolation between the k-points): 25 s on 4 vCPUs (AMD EPYC)."]}}